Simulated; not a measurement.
{"series": "Permittivity and gap: anatase TiO₂ with 1 Be for Ti in 16 formula units, made neutral, in the lowest arrangement found, stress-free", "what_changes": "what makes it neutral", "about": "These values are gathered from the members' own records, and the series may have further members that aren't given here. A pair of members is compared in the methods that have both. The methods disagree on it if two put it in opposite orders, each by more than any stated margin, and it's otherwise too close to tell if one is within that margin. Signs are counted likewise. A percentage is null where the mean size is within the margin. Agreement between methods doesn't show that they're right.", "quantities": [{"quantity": "1000 over the mean static permittivity", "methods_and_checks": ["DFT in VASP at 0 K, in small ordered cells, from structures that the learned potential PET-MAD proposed. Each functional has its own relaxations. A ferroelectric cell's permittivity is that of one frozen domain. So a dopant or strain that makes it more polar can lower it here, and yet raise it at room temperature, by bringing the Curie point nearer. No such permittivity has a check against measurements. Of the checks against measurements that bear on such cells, r²SCAN+rVV10 passed 1 and missed 3, as the members' records say. It missed the check of changes with doping and alloying. A doped cell is one arrangement in one shape of cell, either of which can decide the sign of a change."], "members": [{"member": "1 O vacancy", "note": "By formal charges, its ions' shifts give a polarisation in µC/cm² of 6.2 in r²SCAN+rVV10, 6.6 in PBEsol and 6 in the LDA. Its own record lists a doubt.", "r²SCAN+rVV10": 26.1, "PBEsol": 24.0, "LDA": 28.0}, {"member": "1 W for Ti", "note": "By formal charges, its ions' shifts give a polarisation in µC/cm² of 6.4 in r²SCAN+rVV10, 6.2 in PBEsol and 6 in the LDA. Its own record lists a doubt.", "r²SCAN+rVV10": 22.7, "PBEsol": 20.5, "LDA": 24.2}, {"member": "1 interstitial Be", "note": "By formal charges, its ions' shifts give a polarisation in µC/cm² of 12.3 in r²SCAN+rVV10, 12.3 in PBEsol and 12.3 in the LDA. Its own record lists a doubt.", "r²SCAN+rVV10": 25.8, "PBEsol": 24.0, "LDA": 27.6}, {"member": "2 F for O", "note": "By formal charges, its ions' shifts give a polarisation in µC/cm² of 4.7 in r²SCAN+rVV10, 4.5 in PBEsol and 4 in the LDA. Its own record lists a doubt.", "r²SCAN+rVV10": 23.2, "PBEsol": 21.4, "LDA": 25.0}, {"member": "2 Sb for Ti", "note": "By formal charges, its ions' shifts give a polarisation in µC/cm² of 7.9 in r²SCAN+rVV10, 7.8 in PBEsol and 7.7 in the LDA. Its own record lists a doubt.", "r²SCAN+rVV10": 27.1, "PBEsol": 24.3, "LDA": 29.5}, {"member": "2 Ta for Ti", "note": "By formal charges, its ions' shifts give a polarisation in µC/cm² of 6.2 in r²SCAN+rVV10, 6 in PBEsol and 5.8 in the LDA. Its own record lists a doubt.", "r²SCAN+rVV10": 22.2, "PBEsol": 20.0, "LDA": 23.8}, {"member": "2 interstitial H", "note": "By formal charges, its ions' shifts give a polarisation in µC/cm² of 7.1 in r²SCAN+rVV10, 7.1 in PBEsol and 7.5 in the LDA.", "r²SCAN+rVV10": 22.4, "PBEsol": 20.8, "LDA": 24.3}], "agreement": {"margin": 0.4, "all methods": {"on_each_member's_sign": {"agree": 7, "disagree": 0}, "on_each_pair's_order": {"agree": 15, "disagree": 0, "too_close_to_tell": 6}}, "PBEsol against r²SCAN+rVV10": {"on_each_member's_sign": {"agree": 7, "disagree": 0}, "on_each_pair's_order": {"agree": 16, "disagree": 0, "too_close_to_tell": 5}, "mean_difference": -2.07, "mean_absolute_difference_as_percent_of_the_mean_size": 8.6, "mean_absolute_difference_in_changes_between_members_as_percent_of_their_mean_size": 19.0}, "LDA against r²SCAN+rVV10": {"on_each_member's_sign": {"agree": 7, "disagree": 0}, "on_each_pair's_order": {"agree": 17, "disagree": 0, "too_close_to_tell": 4}, "mean_difference": 1.84, "mean_absolute_difference_as_percent_of_the_mean_size": 7.6, "mean_absolute_difference_in_changes_between_members_as_percent_of_their_mean_size": 13.5}}}, {"quantity": "the permittivity between fields of ±1 MV/cm along the most polarisable axis", "methods_and_checks": ["DFT in VASP at 0 K, in small ordered cells, from structures that the learned potential PET-MAD proposed. Each functional has its own relaxations. Of the checks against measurements that bear on such cells, r²SCAN+rVV10 passed none and missed 1, as the members' records say. A doped cell is one arrangement in one shape of cell, either of which can decide the sign of a change."], "members": [{"member": "1 O vacancy", "note": "Its own record lists a doubt.", "r²SCAN+rVV10": 46.4, "PBEsol": 51.9, "LDA": 42.3}, {"member": "1 W for Ti", "note": "Its own record lists a doubt.", "r²SCAN+rVV10": 54.3, "PBEsol": 61.1, "LDA": 50.0}, {"member": "1 interstitial Be", "note": "Its own record lists a doubt.", "r²SCAN+rVV10": 53.5, "PBEsol": 58.0, "LDA": 48.2}, {"member": "2 F for O", "note": "Its own record lists a doubt.", "r²SCAN+rVV10": 54.8, "PBEsol": 59.8, "LDA": 49.2}, {"member": "2 Sb for Ti", "note": "Its own record lists a doubt.", "r²SCAN+rVV10": 48.6, "PBEsol": 55.0, "LDA": 43.3}, {"member": "2 Ta for Ti", "note": "Its own record lists a doubt.", "r²SCAN+rVV10": 58.3, "PBEsol": 65.3, "LDA": 53.2}, {"member": "2 interstitial H", "r²SCAN+rVV10": 58.7, "PBEsol": 63.4, "LDA": 52.3}], "agreement": {"margin": 1.6, "all methods": {"on_each_member's_sign": {"agree": 7, "disagree": 0}, "on_each_pair's_order": {"agree": 16, "disagree": 0, "too_close_to_tell": 5}}, "PBEsol against r²SCAN+rVV10": {"on_each_member's_sign": {"agree": 7, "disagree": 0}, "on_each_pair's_order": {"agree": 17, "disagree": 0, "too_close_to_tell": 4}, "mean_difference": 5.7, "mean_absolute_difference_as_percent_of_the_mean_size": 10.7, "mean_absolute_difference_in_changes_between_members_as_percent_of_their_mean_size": 22.7}, "LDA against r²SCAN+rVV10": {"on_each_member's_sign": {"agree": 7, "disagree": 0}, "on_each_pair's_order": {"agree": 16, "disagree": 0, "too_close_to_tell": 5}, "mean_difference": -5.16, "mean_absolute_difference_as_percent_of_the_mean_size": 9.6, "mean_absolute_difference_in_changes_between_members_as_percent_of_their_mean_size": 16.8}}}, {"quantity": "the gap, in eV", "methods_and_checks": ["DFT in VASP at 0 K, in small ordered cells, from structures that the learned potential PET-MAD proposed. Each functional has its own relaxations, but for the hybrids and any G₀W₀, which are on the r²SCAN+rVV10 structures. Of the checks against measurements that bear on such cells, HSE06 passed 1 and missed none, as the members' records say. A doped cell is one arrangement in one shape of cell, either of which can decide the sign of a change."], "members": [{"member": "1 O vacancy", "note": "Its own record lists a doubt.", "r²SCAN+rVV10": 2.7, "PBEsol": 2.3, "LDA": 2.26, "HSE06": 3.85, "dielectric-dependent hybrid": 3.78}, {"member": "1 W for Ti", "note": "Its own record lists a doubt.", "r²SCAN+rVV10": 2.48, "PBEsol": 2.08, "LDA": 2.03, "HSE06": 3.59, "dielectric-dependent hybrid": 3.5}, {"member": "1 interstitial Be", "note": "Its own record lists a doubt.", "r²SCAN+rVV10": 2.65, "PBEsol": 2.27, "LDA": 2.24, "HSE06": 3.81, "dielectric-dependent hybrid": 3.74}, {"member": "2 F for O", "note": "Its own record lists a doubt.", "r²SCAN+rVV10": 2.54, "PBEsol": 2.15, "LDA": 2.12, "HSE06": 3.68, "dielectric-dependent hybrid": 3.6}, {"member": "2 Sb for Ti", "note": "Its own record lists a doubt.", "r²SCAN+rVV10": 2.75, "PBEsol": 2.36, "LDA": 2.34, "HSE06": 3.93, "dielectric-dependent hybrid": 3.91}, {"member": "2 Ta for Ti", "note": "Its own record lists a doubt.", "r²SCAN+rVV10": 2.56, "PBEsol": 2.16, "LDA": 2.14, "HSE06": 3.71, "dielectric-dependent hybrid": 3.61}, {"member": "2 interstitial H", "r²SCAN+rVV10": 2.53, "PBEsol": 2.16, "LDA": 2.12, "HSE06": 3.67, "dielectric-dependent hybrid": 3.56}], "agreement": {"margin": 0.02, "all methods": {"on_each_member's_sign": {"agree": 7, "disagree": 0}, "on_each_pair's_order": {"agree": 17, "disagree": 0, "too_close_to_tell": 4}}, "PBEsol against r²SCAN+rVV10": {"on_each_member's_sign": {"agree": 7, "disagree": 0}, "on_each_pair's_order": {"agree": 18, "disagree": 0, "too_close_to_tell": 3}, "mean_difference": -0.39, "mean_absolute_difference_as_percent_of_the_mean_size": 15.0, "mean_absolute_difference_in_changes_between_members_as_percent_of_their_mean_size": 11.1}, "LDA against r²SCAN+rVV10": {"on_each_member's_sign": {"agree": 7, "disagree": 0}, "on_each_pair's_order": {"agree": 17, "disagree": 0, "too_close_to_tell": 4}, "mean_difference": -0.423, "mean_absolute_difference_as_percent_of_the_mean_size": 16.3, "mean_absolute_difference_in_changes_between_members_as_percent_of_their_mean_size": 15.1}, "HSE06 against r²SCAN+rVV10": {"on_each_member's_sign": {"agree": 7, "disagree": 0}, "on_each_pair's_order": {"agree": 19, "disagree": 0, "too_close_to_tell": 2}, "mean_difference": 1.15, "mean_absolute_difference_as_percent_of_the_mean_size": 44.1, "mean_absolute_difference_in_changes_between_members_as_percent_of_their_mean_size": 20.6}, "dielectric-dependent hybrid against r²SCAN+rVV10": {"on_each_member's_sign": {"agree": 7, "disagree": 0}, "on_each_pair's_order": {"agree": 19, "disagree": 0, "too_close_to_tell": 2}, "mean_difference": 1.07, "mean_absolute_difference_as_percent_of_the_mean_size": 41.1, "mean_absolute_difference_in_changes_between_members_as_percent_of_their_mean_size": 45.2}}}]}